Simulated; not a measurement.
{"formula": "Zn2(HPO3)2·5H2O", "space_group": "P-1", "property": "effective masses", "method": {"name": "r²SCAN without spin–orbit coupling or phonons, as the bare bands' conductivity masses, averaged over each edge's carriers at 300 K", "program": "The DFT code and BoltzTraP2 26.3.1", "known_error": "We have no test on bands as narrow as its holes', whose masses depend strongly on the functional, and whose real carriers often hop as small polarons, while in our tests the electrons' masses of 12 semiconductors were 8% off HSE06's."}, "notes": ["A carrier's mass is the harmonic mean over directions.", "The distance to the next band is the least at one k-point, among the states within 0.1 eV of the edge.", "A density-of-states mass gives the effective density of states at 300 K, and can lie under the conductivity mass where a band isn't parabolic.", "Coordinates of k are in the reciprocal axes of the conventional cell.", "The remaining notes are on the crystal's structure and ground state.", "The gap in r²SCAN is typically 20 to 30% too narrow, by our tests."], "structure": {"cell": {"a": 7.474, "b": 7.585, "c": 9.42, "alpha": 88.95, "beta": 89.93, "gamma": 85.75}, "sites": [["Zn", "1a", 0, 0, 0], ["Zn", "1h", 0.5, 0.5, 0.5], ["Zn", "2i", -0.0023, 0.4998, 0.2496], ["H", "2i", 0.0393, 0.0843, 0.2595], ["H", "2i", 0.0301, 0.879, 0.2728], ["H", "2i", 0.2316, 0.1124, 0.4813], ["H", "2i", 0.2397, 0.2333, 0.9475], ["H", "2i", 0.2443, 0.7376, 0.6046], ["H", "2i", 0.3399, 0.0556, 0.9004], ["H", "2i", 0.4036, 0.6623, 0.978], ["H", "2i", 0.4052, 0.398, 0.7613], ["H", "2i", 0.3877, 0.0493, 0.1619], ["H", "2i", 0.387, 0.6015, 0.2489], ["H", "2i", 0.425, 0.8116, 0.658], ["H", "2i", 0.468, 0.9044, 0.2663], ["P", "2i", 0.1375, 0.2794, 0.4864], ["P", "2i", 0.2287, 0.6061, 0.9872], ["O", "2i", 0.0053, 0.7187, 0.6333], ["O", "2i", 0.0535, 0.2892, 0.6344], ["O", "2i", 0.0779, 0.9731, 0.2139], ["O", "2i", 0.094, 0.7562, 0.9479], ["O", "2i", 0.2184, 0.4587, 0.8767], ["O", "2i", 0.2137, 0.5341, 0.1395], ["O", "2i", 0.2586, 0.1076, 0.9733], ["O", "2i", 0.2601, 0.424, 0.4538], ["O", "2i", 0.3741, 0.7319, 0.5915], ["O", "2i", 0.4917, 0.0175, 0.2218], ["O", "2i", 0.4921, 0.6436, 0.2971]], "relaxed_in": "r²SCAN", "starting_structure": "a measured one from the Crystallography Open Database"}, "values": {"electron_mass_mₑ": 1.1, "electron_masses_by_direction_mₑ": {"at 14° from c": 0.95, "at 24° from the normal to the ac plane": 1.0, "at 20° from a": 1.6}, "electron_density_of_states_mass_mₑ": 1.1, "effective_density_of_conduction_states_at_300_K_per_cm3": 3e+19, "conduction_bottom_at": "Γ", "distance_to_the_next_conduction_band_eV": 0.65, "hole_mass_mₑ": 15, "hole_masses_by_direction_mₑ": {"at 12° from the normal to the bc plane": 7.9, "at 8° from [01−1]": 25, "at 16° from [011]": 31}, "hole_density_of_states_mass_mₑ": 9.5, "effective_density_of_valence_states_at_300_K_per_cm3": 7.3e+20, "valence_top_at": "zone-boundary point k = (0, 0.5, 0.5)", "distance_to_the_next_valence_band_eV": 0.0}, "ground_state": {"method": "r²SCAN", "program": "dft", "energy_above_hull_meV_per_atom": 10, "magnetic_order": "none"}, "run_times": {"this_property": ["r²SCAN single point with band energies, 5 runs (54 atoms, 3×3×3 k-mesh): from 21 s (bands at 50 k-points) to 71 s (bands at 320 k-points) on 16 vCPUs (AMD EPYC), summing to 4.0 min.", "BoltzTraP2, band interpolation and Boltzmann transport (54 atoms, 8 bands, 567 irreducible k-points): 6 s on 4 vCPUs (AMD EPYC).", "Together these used 65 vCPU-minutes."]}}